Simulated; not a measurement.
{"formula": "Sr2GaTaO6", "space_group": "I4/m", "property": "point defect", "of": {"defect": "Ta vacancy"}, "method": {"name": "HSE06 supercell at one k-point, with the atoms held where r²SCAN left them after a search in PBEsol, and corrected for its size", "program": "VASP 6.6.1, with our DFT code for the band gap and the permittivities, and pydefect 0.10.1 for the correction", "known_error": "This sort of defect wasn't checked systematically, but donors' levels deeper than 0.1 eV were 0.3 eV from measured ones on average, and anion vacancies' 0.5 eV; it binds localised holes less deeply than our study in r²SCAN, by up to 2 eV in the widest gaps."}, "notes": ["Charges from +3 to −5 were calculated, in a supercell of 60 atoms whose images lie 9.6 Å apart. There, at one mean-value k-point, away from Γ, VASP relaxed 75 defect structures with PBEsol, and then, with r²SCAN, the best at each charge that the defect held. A relaxation stops, often at its first step in the second functional, once it is predicted to gain under 4 meV more in the first or 8 meV in the second, and that gain is counted. One that runs out of steps may have up to 50 meV left. The size correction (after Kumagai and Oba) uses a static permittivity of 25 to 27 by axis.", "Each charge's spin was chosen at a k-point that splits degenerate levels, and in PBEsol unless another came close there, so a higher one may be the true one. Only the nearest neighbours are listed, so longer bonds may be left out.", "In such a compound of Ta, HSE06's gap may be too wide as well as too narrow, and the levels' depths err with it.", "The remaining notes are on the crystal's structure and ground state.", "In a wide-gap oxide of Ti, V, Nb, Ta, Mo or W, the gap in r²SCAN is typically 0 to 15% below the measured edge of absorption, by our tests.", "With spin–orbit coupling a gap in r²SCAN is usually too narrow, so it needn't be nearer the real one than the gap without."], "caution": "Some of these results are doubtful; see the notes after them.", "values": {"host_band_gap_eV": 5.66, "stable_charges": null, "transition_levels": [{"charges": "+3/+2", "above_valence_band_eV": 0.96, "below_conduction_band_eV": 4.7}, {"charges": "+2/-1", "above_valence_band_eV": null, "below_conduction_band_eV": null}, {"charges": "-1/-5", "above_valence_band_eV": 2.0, "below_conduction_band_eV": 3.67}]}, "structure": {"cell": {"a": 5.561, "c": 7.927}, "sites": [["Sr", "4d", 0, 0.5, 0.25], ["Ga", "2a", 0, 0, 0], ["Ta", "2b", 0, 0, 0.5], ["O", "4e", 0, 0, 0.2503], ["O", "8h", 0.2222, 0.2777, 0]], "relaxed_in": "r²SCAN", "starting_structure": "a measured one from the Crystallography Open Database"}, "ground_state": {"method": "r²SCAN", "program": "our DFT code", "energy_above_hull_meV_per_atom": 0, "magnetic_order": "none"}, "notes_on_the_results": {"notes": ["VASP then ran HSE06 on ten of the defect's structures and on the perfect cell, with the atoms held. Those are the states that were stable in r²SCAN or might become so, and the hybrid hasn't tested any other charge. The valence-band top is the perfect cell's highest level, moved by r²SCAN's step from its k-point to the true top, and the gap of 5.7 eV is HSE06's by our DFT code. These values leave out spin–orbit coupling, which narrows the ground state's gap by 0.11 eV.", "The study in r²SCAN has these doubts. The closed shell at a charge of +1 came out unstable beside a stable open one, from whose structure it wasn't started. So a lower form or spin of it may have been missed, and its energy and levels aren't settled. With the Fermi level at the conduction-band bottom, Ga on Ta's site and a distant vacancy of Ga together cost 1.7 eV less, so there this vacancy may turn into such a pair. By this method a hole also traps itself in the perfect crystal, by 0.38 eV, so no more than the rest of its depth binds it to the defect. The hybrid ran only on its structures, so a level beside a charge of +1 isn't settled here either.", "As the Fermi level rises through the gap, the defect's charge seems to go from +3 to +2, then −1, then −5. (+3/+2) lies 0.96 eV above the valence-band top and 4.70 eV below the conduction-band bottom. (+2/−1) isn't settled, and came out 1.68 eV above the valence-band top and 3.98 eV below the conduction-band bottom. It takes more than one electron at once (negative U), and there the charge +1 lies 0.15 eV higher and 0 lies 0.24 eV higher. (−1/−5) lies 2.00 eV above the valence-band top and 3.67 eV below the conduction-band bottom. It takes more than one electron at once (negative U), and there the charge −2 lies 0.24 eV higher, −3 lies 0.44 eV higher and −4 lies 0.35 eV higher.", "Counting from the valence-band top, the study from r²SCAN's energies, in the same gap, has (+3/+2) at 1.13 eV; (+2/0) at 1.64 eV; (0/−1) at 1.70 eV; (−1/−4) at 1.93 eV; (−4/−5) at 1.98 eV. That study's energy at a charge of −4 isn't plain r²SCAN's, whose self-interaction tends to spread a carrier. The trapped hole's energy is taken from its orbital, as calculated in the same structure without that carrier. Not all of that study's levels are settled.", "At a charge of −5, its 6 nearest O (at first 1.98 Å away) move about 0.2 Å outwards. At a charge of −1, one O atom nearby moves 1.5 Å towards the site, and then has 2 O at 1.46 to 1.49 Å. At a charge of +2, with one unpaired electron and 72% of the atoms' spin on two O, one O atom nearby moves 1.5 Å, and then has 2 O at 1.43 Å, while one other O atom moves 1.4 Å, and 5 atoms have between them formed 3 O–O bonds of 1.40 to 1.44 Å. At a charge of +3, with two unpaired electrons and 86% of the atoms' spin on four O, one O atom nearby moves 1.5 Å, and then has 2 O at 1.38 to 1.41 Å, while one other O atom moves 1.3 Å, and 5 atoms have between them formed 3 O–O bonds of 1.31 to 1.41 Å.", "At a charge of 0, HSE06 leaves a force of 1.8 eV/Å, net of any in the perfect cell, on an atom of a localised state that misses being stable by 0.24 eV, so that state might gain up to some tenths of an eV by relaxing. With self-interaction taken out, the study in r²SCAN traps a hole 1.98 eV from the valence-band top, at a charge of −4. Methods can differ by half an eV or more on such a carrier, even on one structure.", "At a charge of −3 or above, the vacancy's holes can bond the anions around it in many ways. So further starting structures brought those anions together, or moved one towards the empty site. The most promising new structures, if any, were also relaxed in r²SCAN, and count where it finds them clearly lower. A still lower one isn't ruled out. At a charge of −5 the correction for the cell's size is 3.5 eV. It takes the charge as a point, and hasn't been tested here at so high a charge, so what rests on that state is less sure than usual.", "In r²SCAN another spin lay about as low at a charge of +3. The hybrid wasn't run with that spin, so such a charge may be more stable than it seems here."]}, "run_times": {"this_property": ["Our DFT code, HSE06 single point with band energies (10 atoms, 4×4×4 k-mesh, bands at 3 k-points): 24 s on 16 vCPUs (AMD EPYC).", "Our DFT code, r²SCAN single point with band energies (10 atoms, 6×6×6 k-mesh, bands at 4 k-points): 11 s on 4 vCPUs (AMD EPYC).", "Our DFT code, r²SCAN DFPT Γ-point phonons, permittivity and Born charges with their ground state (10 atoms, 4×4×4 k-mesh, further k-points of its own for the field's response): 21 s on 16 vCPUs (Intel Xeon).", "pydefect, finite-size charge corrections, 102 runs: 2 to 4 s each on 4 vCPUs, summing to 3.7 min.", "Its runs, timed or not, include those on the perfect crystal, and the semilocal search for the defect's structures."]}}